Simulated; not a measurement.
{"material": "amorphous Ga₁₉Ge₁₄Te₆₇", "nominal_atomic_percent": {"Ga": 19.0, "Ge": 14.0, "Te": 67.0}, "how_its_cells_were_made": "A learned potential (a NEP) cooled 6 melts of about 100 atoms (starting temperature 1200 K) at 0.7 K/ps, under 0.3 GPa, and another, PET-MAD, annealed them. VASP, in r²SCAN+rVV10 without spin, then relaxed each glass's atoms and volume at 0 K. The melts were cooled under a load, which was chosen to bring six trial glasses near their measured densities. So fast a quench leaves more disorder than a real glass has, and the composition may really crystallise or unmix.", "cells": 6, "density": {"method": "The volume that VASP's r²SCAN+rVV10 gave after the learned potential's quench.", "known_error": "It was about 4% under the measured density in 32 chalcogenide glasses and films.", "g_per_cm3": 5.39}, "thermal_conductivity": {"method": "Calculated by the harmonic theory of Allen and Feldman, in r²SCAN+rVV10 without spin, by our plane-wave PAW DFT code. That relaxed each cell's atoms again at its volume, to 0.003 eV/Å, and found its force constants by perturbation theory, at 420 eV and Γ. They were interpolated to 4×4×4 wavevectors, with the long-ranged forces of the Born charges. Those forces are left out in cells 1, 4 and 6, where the filled and empty levels at that k-point, which may be a defect's, lie within 0.5 eV, and the levels there are smeared by 0.05 eV. A mode's diffusivity sums its couplings to the others by the heat flux, and we gave that sum's delta function a Gaussian's standard deviation of 0.29 to 0.32 meV, which is four spacings of the lower half of the modes. The modes have Bose–Einstein statistics, and the structure is frozen at every temperature. Anharmonicity, the long free paths of sound waves, any electrons' heat and a film's interfaces are left out.", "known_error": "It usually reads low, and it failed its check on changes. For about 35 chalcogenide glasses and films at room temperature, it gave a median of about 0.75 of the measured value, and 0.6 to 1.15 for eight in ten. Most bulk selenides read about 0.7, as did Ge₂Sb₂Te₅, the best-measured film, while one laboratory's films and two Te-rich glasses mostly read high. It followed the changes among bulk Ge–Ga–Se glasses, but among like tellurides it did worse than assuming none. Other temperatures are unchecked, and many such glasses soften or crystallise below 600 K.", "numerical_tests": "In tests on about ten chalcogenide cells, another k-point moved the value at 300 K by up to 4%, and the recommended 500 eV by about 1% at most. Leaving out the Born charges' forces lowered it by 2 to 6%. VASP's force constants, with our own sum, gave 7% more in one cell. Twice the atoms moved GeSe₂'s by −1 ± 3%.", "at_300_k_w_per_m_k": 0.136, "its_standard_error_over_the_cells": 0.004, "by_cell_at_300_k_w_per_m_k": {"1": 0.144, "2": 0.135, "3": 0.152, "4": 0.119, "5": 0.132, "6": 0.136}, "thermal_diffusivity_at_300_k_mm2_per_s": 0.114, "by_temperature_w_per_m_k": {"100 K": 0.128, "150 K": 0.133, "200 K": 0.135, "250 K": 0.136, "300 K": 0.136, "400 K": 0.137, "500 K": 0.137, "600 K": 0.137}}, "minimum_thermal_conductivity": {"method": "Cahill and Pohl's formula, for comparison, with the speeds of sound from Voigt's averages of VASP's r²SCAN+rVV10 elastic constants. For those a learned potential proposed how the ions follow a strain.", "known_error": "It reads high. For about 35 chalcogenides, the value at 300 K was a median 1.3 times the measured one, and 1.1 to 2.1 for eight in ten. Such cells' Young's moduli average about 14% under the measured ones, so the speeds are probably a little low.", "longitudinal_and_transverse_speeds_km_per_s": [2.42, 1.33], "at_300_k_w_per_m_k": 0.27, "at_high_temperature_w_per_m_k": 0.27}, "thermodynamics": {"method": "Our harmonic sums over the same r²SCAN+rVV10 modes of our DFT code, at constant volume.", "known_error": "They weren't checked against measurements. They leave out anharmonicity, expansion, the glass transition and the configurational entropy.", "heat_capacity_j_per_g_k": {"100 K": 0.179, "150 K": 0.203, "200 K": 0.213, "250 K": 0.219, "300 K": 0.222, "400 K": 0.225, "500 K": 0.226, "600 K": 0.227}, "vibrational_entropy_at_300_k_j_per_k_and_mole_of_atoms": 45.9, "zero_point_energy_mev_per_atom": 21.0}, "vibrations": {"method": "Our sums over the same harmonic r²SCAN+rVV10 modes and Allen–Feldman diffusivities of our DFT code, with the cells pooled. A participation ratio is 1 where all atoms share a mode's energy equally.", "known_error": "They weren't checked against measurements. In four cells of various glasses, VASP's wavenumbers agreed within about 5 cm⁻¹ (root mean square). So small a cell describes the lowest band poorly, and overstates a localised mode's participation ratio.", "columns": ["per cent of the modes", "their mean diffusivity in mm²/s", "per cent of the conductivity at 300 K", "their mean participation ratio at Γ", "per cent of the infrared intensity at Γ, by the Born charges of cells 2, 3 and 5"], "by_wavenumber_per_cm": {"0 to 20": [2.3, 0.544, 11.5, 0.32, 1.1], "20 to 40": [10.3, 0.279, 26.1, 0.43, 3.9], "40 to 60": [15.0, 0.194, 26.3, 0.47, 6.6], "60 to 80": [15.2, 0.142, 19.4, 0.47, 8.0], "80 to 100": [9.6, 0.089, 7.6, 0.35, 5.9], "100 to 120": [6.0, 0.037, 2.0, 0.17, 8.0], "120 to 140": [7.4, 0.032, 2.1, 0.19, 6.8], "140 to 160": [5.5, 0.019, 0.9, 0.11, 10.6], "160 to 180": [6.6, 0.017, 1.0, 0.11, 11.4], "180 to 200": [7.1, 0.019, 1.2, 0.12, 13.9], "200 to 220": [7.1, 0.02, 1.2, 0.11, 13.3], "220 to 240": [5.9, 0.014, 0.7, 0.08, 8.0], "240 to 260": [1.8, 0.006, 0.1, 0.04, 2.3], "260 to 280": [0.2, 0.0, 0.0, 0.02, 0.1]}}, "dielectric_response": {"method": "Perturbation theory in r²SCAN+rVV10 by our DFT code, on one shifted k-point, with the ions' part from the harmonic modes at Γ. One soft mode can dominate that part in a cell, so these are medians over cells 2, 3 and 5.", "known_error": "These weren't checked against measurements, and defect levels in a quenched cell's gap can inflate them. In 99 chalcogenide cells the electronic constant was a median 6% above that of a method in VASP, and the static one 9%. In cells 2, 3 and 5, the program warned that the k-points may be too few for this response.", "electronic_dielectric_constant": 13.6, "static_dielectric_constant": 27.9, "mean_born_charges_e": {"Ga": 2.33, "Ge": 2.11, "Te": -1.12}}, "run_times": ["r²SCAN+rVV10 relaxation, perturbation theory and Allen–Feldman sums in our DFT code, 3 runs (97 to 103 atoms): 3,370 to 5,146 s each on 16 vCPUs (AMD EPYC).", "r²SCAN+rVV10 relaxation, perturbation theory with a field and Allen–Feldman sums in our DFT code, 3 runs (97 to 103 atoms): 2,572 to 4,906 s each on 16 vCPUs (AMD EPYC)."]}